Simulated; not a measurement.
{"material": "amorphous Al₇₇La₂₃ oxide", "family": "silicate glasses and oxynitrides", "design": {"base": "Al", "second": "La", "second_percent": 23, "third": null, "third_percent": 0, "fourth": null, "fourth_percent": 0, "nitrogen": 0}, "nominal_atomic_percent": {"Al": 30.8, "La": 9.2, "O": 60.0}, "method": "One cell of this glass, which learned potentials quenched from the melt and DFT then relaxed. One cell's values scatter about the glass's. Springs kept the hot anions from pairing. So fast a quench leaves more disorder than a real glass has, and the composition may really crystallise or unmix. VASP then calculated the cells in r²SCAN+rVV10 at one k-point, without spin. A learned potential proposes how the ions follow a strain or a field, and directions in which it slides are pinned. That can leave one cell's modulus a fifth too high. The moduli are Voigt's averages, an upper bound. Neighbours are counted within 1.32 times the cation's usual distance to its three nearest anions, and their means are over the cations. The mean bond length averages each kind of bond's median. The formation energy is from the elements' crystals and molecules, with no correction. The electrons' responses are plain r²SCAN's. The spectrum is of independent electrons on a finer mesh, with the empty bands raised by HSE06's shift. Tauc's line is fitted where α is 30,000 to 200,000 per cm, and no gap is given where it ends well below the cells' lowest transitions. The index is at 633 nm, from ε∞ in a finite field, with that spectrum's dispersion.", "check_against_measurements": {"summary": "Against measurements on dense films and bulk glasses of oxides and oxynitrides, this method's mean error, and its root-mean-square error in a change, were: density 1% low and 5% (45 cases); Young's modulus 18% low and 21% (29 cases); index 1% high and 3% (34 cases); dielectric constant κ 3% low and 37% (76 cases); Tauc gap 13% low and 23% (31 cases, and 1 with no value). Over amorphous materials of all sorts, they were 1% high and 2% for 50 bond lengths, and 1% high and 13% for 53 coordination numbers. No formation energy or thermal conductivity was compared.", "properties": {"density": {"bar": "met", "least_change_taken_as_resolved": "12%"}, "Young's modulus": {"bar": "missed, with an error in a change of 21% (23% among films), against a bar of 11% and 64% for predicting no change", "least_change_taken_as_resolved": "26%"}, "refractive index": {"bar": "missed, with an error in a change of 4.1% among films, against a bar of 3.5% and 19% for predicting no change", "least_change_taken_as_resolved": "7%"}, "dielectric constant κ": {"bar": "missed, with an error in a change of 37% (45% among films), against a bar of 15% and 90% for predicting no change", "least_change_taken_as_resolved": "57%"}, "Tauc gap": {"bar": "missed, with an error in a change of 23%, against a bar of 9% and 39% for predicting no change", "least_change_taken_as_resolved": "26%"}, "mean bond length": {"bar": "missed, with an error in a change of 2.7% among films, against a bar of 2% and 22% for predicting no change", "least_change_taken_as_resolved": "4%"}, "mean coordination number": {"bar": "missed, with an error in a change of 13% (15% among films), against a bar of 10% and 69% for predicting no change", "least_change_taken_as_resolved": "17%"}}}, "atoms_in_the_cell": {"Al": 31, "La": 9, "O": 60}, "density_g_per_cm3": 4.024, "youngs_modulus_gpa": 121.051, "mean_coordination": 4.95, "mean_bond_length_angstrom": 2.007, "formation_energy_ev_per_atom": -3.376, "static_dielectric_constant": 11.994, "refractive_index": 1.765, "tauc_gap_ev": 6.131, "bulk_modulus_gpa": 94.182, "shear_modulus_gpa": 47.073, "electronic_dielectric_constant": 3.059, "hse06_gap_between_levels_at_gamma_ev": 5.405, "failures": [], "structure_from_the_learned_potential": {"cubic_cell_side_angstrom": 10.785, "positions_angstrom": {"Al": [[1.946, 1.05, 5.9], [7.323, 7.849, 7.403], [2.638, 1.527, 2.789], [2.516, 10.678, 0.238], [9.077, 1.844, 7.328], [6.115, 5.709, 0.028], [7.59, 7.39, 4.301], [4.902, 1.118, 4.863], [1.878, 5.63, 4.386], [1.295, 4.042, 2.197], [7.179, 10.21, 5.706], [10.289, 10.711, 6.108], [3.698, 4.239, 5.496], [4.27, 9.589, 6.635], [0.515, 6.226, 6.67], [4.471, 7.698, 8.906], [4.301, 7.315, 4.185], [8.429, 5.035, 6.067], [5.082, 1.127, 10.771], [0.654, 3.469, 6.867], [7.941, 0.405, 0.993], [3.138, 1.891, 8.621], [2.952, 5.072, 8.343], [6.156, 0.868, 7.834], [3.378, 3.849, 0.141], [6.653, 3.106, 5.508], [8.905, 10.394, 9.182], [9.439, 9.492, 3.049], [0.116, 8.603, 0.537], [5.88, 5.416, 7.582], [7.155, 8.265, 10.368]], "La": [[9.637, 5.859, 9.273], [2.541, 6.778, 0.904], [5.475, 3.374, 2.406], [5.468, 9.607, 2.38], [9.396, 2.069, 3.953], [10.746, 2.439, 10.546], [1.676, 9.212, 4.099], [1.18, 9.222, 8.452], [9.03, 5.607, 1.908]], "O": [[2.132, 0.76, 9.509], [3.158, 6.567, 9.223], [10.278, 2.903, 8.226], [8.393, 5.852, 4.475], [0.111, 9.057, 2.201], [6.12, 10.6, 4.406], [2.241, 2.294, 7.143], [6.852, 4.953, 1.49], [4.376, 5.185, 0.695], [3.663, 9.092, 8.203], [9.112, 0.778, 10.574], [1.736, 0.926, 4.162], [3.459, 8.041, 2.76], [4.263, 0.919, 3.165], [3.697, 0.389, 5.996], [8.703, 0.237, 2.558], [10.768, 7.425, 7.767], [8.386, 8.134, 2.952], [6.032, 1.67, 6.308], [0.116, 6.858, 0.394], [6.49, 1.371, 0.997], [0.01, 1.779, 5.97], [10.229, 4.879, 6.25], [4.152, 4.91, 7.074], [7.211, 9.62, 0.642], [2.733, 3.274, 2.783], [10.044, 0.013, 7.879], [1.715, 4.272, 0.498], [8.051, 6.228, 7.426], [8.551, 0.507, 5.91], [1.747, 0.87, 1.437], [3.188, 3.563, 9.215], [5.982, 10.026, 7.073], [10.187, 9.829, 4.59], [7.668, 8.478, 5.771], [3.821, 8.495, 5.373], [1.827, 9.038, 0.077], [8.348, 3.142, 6.249], [10.507, 3.343, 2.393], [7.226, 2.828, 3.852], [4.865, 1.29, 8.958], [7.851, 6.711, 10.696], [9.501, 4.272, 0.033], [7.782, 1.028, 8.417], [5.464, 7.604, 10.404], [4.745, 3.012, 4.825], [1.285, 6.975, 5.297], [5.65, 7.23, 7.635], [1.26, 10.231, 6.322], [4.127, 2.403, 0.625], [6.519, 4.765, 6.078], [6.061, 4.963, 9.233], [5.941, 7.494, 3.763], [1.246, 5.691, 2.791], [3.687, 5.675, 4.382], [10.015, 9.219, 9.997], [1.316, 5.016, 7.785], [4.248, 10.441, 0.453], [1.888, 4.155, 5.384], [7.734, 8.903, 8.792]]}}, "structure_relaxed_by_dft": {"cubic_cell_side_angstrom": 10.792, "positions_angstrom": {"Al": [[1.946, 1.054, 5.903], [7.329, 7.845, 7.408], [2.637, 1.522, 2.794], [2.522, 10.691, 0.232], [9.079, 1.843, 7.333], [6.124, 5.716, 0.022], [7.592, 7.394, 4.301], [4.911, 1.119, 4.871], [1.871, 5.626, 4.378], [1.301, 4.028, 2.194], [7.187, 10.215, 5.715], [10.293, 10.708, 6.119], [3.695, 4.237, 5.487], [4.272, 9.601, 6.646], [0.512, 6.23, 6.662], [4.471, 7.7, 8.913], [4.3, 7.321, 4.192], [8.436, 5.037, 6.07], [5.097, 1.138, 10.779], [0.653, 3.473, 6.862], [7.953, 0.41, 0.999], [3.144, 1.896, 8.614], [2.942, 5.074, 8.341], [6.162, 0.878, 7.841], [3.393, 3.857, 0.128], [6.659, 3.113, 5.513], [8.907, 10.403, 9.189], [9.452, 9.493, 3.061], [0.121, 8.622, 0.544], [5.858, 5.409, 7.584], [7.159, 8.276, 10.373]], "La": [[9.666, 5.889, 9.282], [2.531, 6.776, 0.91], [5.486, 3.39, 2.404], [5.471, 9.625, 2.39], [9.407, 2.065, 3.964], [10.751, 2.441, 10.54], [1.675, 9.214, 4.12], [1.179, 9.236, 8.464], [9.049, 5.614, 1.916]], "O": [[2.141, 0.766, 9.509], [3.157, 6.564, 9.229], [10.288, 2.898, 8.229], [8.388, 5.85, 4.472], [0.12, 9.064, 2.212], [6.133, 10.615, 4.411], [2.24, 2.301, 7.14], [6.862, 4.964, 1.487], [4.378, 5.198, 0.697], [3.661, 9.092, 8.211], [9.124, 0.783, 10.584], [1.732, 0.923, 4.166], [3.447, 8.045, 2.765], [4.254, 0.9, 3.181], [3.699, 0.394, 6.006], [8.722, 0.231, 2.562], [0.001, 7.433, 7.77], [8.397, 8.135, 2.951], [6.042, 1.677, 6.313], [0.113, 6.873, 0.405], [6.502, 1.375, 1.003], [0.009, 1.775, 5.977], [10.236, 4.879, 6.242], [4.136, 4.916, 7.065], [7.217, 9.631, 0.643], [2.738, 3.27, 2.795], [10.051, 0.001, 7.886], [1.725, 4.263, 0.496], [8.079, 6.237, 7.426], [8.559, 0.503, 5.924], [1.752, 0.881, 1.429], [3.182, 3.564, 9.214], [5.98, 10.043, 7.075], [10.185, 9.808, 4.614], [7.664, 8.479, 5.774], [3.83, 8.508, 5.378], [1.83, 9.051, 0.081], [8.354, 3.146, 6.26], [10.514, 3.334, 2.397], [7.241, 2.836, 3.858], [4.87, 1.3, 8.966], [7.852, 6.714, 10.696], [9.527, 4.289, 0.032], [7.79, 1.02, 8.422], [5.471, 7.605, 10.406], [4.754, 3.015, 4.825], [1.28, 6.977, 5.286], [5.655, 7.226, 7.643], [1.262, 10.243, 6.333], [4.14, 2.413, 0.626], [6.524, 4.769, 6.092], [6.032, 4.958, 9.236], [5.942, 7.496, 3.76], [1.236, 5.68, 2.784], [3.681, 5.681, 4.383], [10.018, 9.231, 10.013], [1.303, 5.02, 7.79], [4.254, 10.461, 0.454], [1.883, 4.155, 5.386], [7.739, 8.908, 8.793]]}}, "run_times": ["melt and quench on the learned potential PET-MAD-S 1.6, 6 runs (100 atoms): 6,902 to 7,239 s each on 4 vCPUs (AMD EPYC).", "r²SCAN+rVV10 relaxation in VASP, 6 runs (100 atoms): 236 to 939 s each on 16 vCPUs (AMD EPYC, Intel Xeon).", "r²SCAN response to a field in VASP, 4 runs (100 atoms): 1,166 to 2,790 s each on 16 vCPUs (AMD EPYC, Intel Xeon).", "r²SCAN+rVV10 force constants in VASP, 4 runs (100 atoms): 742 to 1,146 s each on 16 vCPUs (AMD EPYC, Intel Xeon).", "r²SCAN+rVV10 elastic constants in VASP, 5 runs (100 atoms): 1,005 to 1,650 s each on 16 vCPUs (AMD EPYC, Intel Xeon).", "HSE06 levels in VASP, 4 runs (100 atoms): 124 to 344 s each on 16 vCPUs (AMD EPYC, Intel Xeon).", "r²SCAN optical spectrum in VASP, 4 runs (100 atoms): 496 to 924 s each on 16 vCPUs (AMD EPYC).", "r²SCAN+rVV10 elastic constants in VASP, with no result: 928 s on 16 vCPUs (Intel Xeon)."]}